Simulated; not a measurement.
{"formula": "CaAg2F8", "space_group": "I422", "property": "piezoelectric response", "method": {"name": "r²SCAN, from the Berry phases and stresses of strained cells, the Born charges and the vibrations at Γ, at 0 K", "program": "dft", "known_error": "In our tests of r²SCAN on three crystals like wurtzite, d₃₃ was 2 to 20% from the measured one, and a soft crystal's coefficients, or those whose electrons' and atoms' parts largely cancel, can be much further off."}, "notes": ["The coefficients are the independent ones of one domain, in Voigt's notation, with x along a and y in the plane of a and b. e is for a held strain, and d for a free crystal. Both change sign in the inverted crystal.", "The remaining notes are on the crystal's structure and ground state.", "In our tests on oxides and fluorides of Cu or Ag that is beyond divalent, the gap in r²SCAN was typically 45 to 65% narrower than HSE06's, which may itself be too wide."], "caution": "Some of these results are doubtful; see the notes after them.", "structure": {"cell": {"a": 5.5, "c": 10.569}, "sites": [["Ag", "4d", 0, 0.5, 0.25], ["Ca", "2a", 0, 0, 0], ["F", "16k", 0.1873, 0.3293, 0.6243]], "relaxed_in": "r²SCAN", "starting_structure": "a calculated one from the Open Quantum Materials Database"}, "values": {"largest_longitudinal_e_C_per_m2": 0.0, "largest_longitudinal_d_pC_per_N": 0.0, "largest_shear_d_pC_per_N": 1.7, "size_of_hydrostatic_d_pC_per_N": 0.0, "largest_longitudinal_g_mV_m_per_N": 0.0, "largest_thickness_coupling_k2_percent": 0.0, "largest_shear_thickness_coupling_k2_percent": 0.0, "largest_clamped_film_e31f_C_per_m2": 0.03, "largest_harvesting_figure_GPa": 0.03, "e_C_per_m2": {"e14": -0.03}, "d_pC_per_N": {"d14": -1.7}, "elastic_constants_GPa": {"C11": 49.9, "C12": 33.3, "C13": 28.0, "C33": 77.2, "C44": 20.0, "C66": 24.6}}, "ground_state": {"method": "r²SCAN", "program": "dft", "energy_above_hull_meV_per_atom": 6, "magnetic_order": "none"}, "notes_on_the_results": {"notes": ["Its symmetry allows a shear response alone, and no longitudinal one. Of e₁₄, −0.12 comes from the electrons with the atoms held, and +0.09 from the atoms' shifts, to which the vibration at 118 cm⁻¹ (75% Ag and 24% F, by kinetic energy) gives +0.13.", "A plate's most nearly longitudinal thickness vibration has a coupling k² of under 0.1%, however the plate is cut. A shear thickness vibration's k² is under 0.1% in any cut.", "In a film that its substrate holds in the plane, the transverse coefficient e₃₁,f, which is the charge on its faces for a stretch in the plane, is up to 0.03 C/m² in size, with the film's normal along (x, y, z) = (0.41, 0.90, 0.16). The harvesting figure e₃₁,f²/ε is under 0.1 GPa.", "The largest shear coefficient of any cut is 1.7 pC/N in size, with the field along any direction normal to c, and the shear in the plane normal to the field. The crystal isn't polar, so an equal pressure on all sides gives no polarisation.", "No total e here reaches 0.1 C/m², and two programs' values can differ by 0.02 C/m², so e and the figures that follow from it are rough.", "The remaining notes are on the crystal's structure and ground state.", "The crystal lies 6 meV per atom above another structure of this formula, one built by analogy with a form of HgAu₂F₈, in space group P4/mcc."]}, "run_times": {"this_property": ["r²SCAN DFPT Γ-point phonons, permittivity and Born charges with their ground state (11 atoms, 5×5×5 k-mesh, further k-points of its own for the field's response): 24 s on 16 vCPUs (AMD EPYC).", "r²SCAN single point with Berry-phase polarisation, 5 runs (11 atoms, 6×6×6 k-mesh): 21 to 41 s each on 4 vCPUs (Intel Xeon), summing to 2.7 min.", "Together these used 17 vCPU-minutes."]}}